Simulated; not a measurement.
{"formula": "TiRh5In4", "space_group": "P4/mmm", "property": "electric field gradients and quadrupole couplings", "method": {"name": "r²SCAN", "program": "dft", "known_error": "In our tests on 74 crystals, 83 quadrupole couplings of various elements lay typically 10% from the measured ones, and within 25% four times in five, though small ones can be far off."}, "notes": ["The gradients are for atoms at rest. Vzz is the tensor's principal value of largest size. A coupling is the size of eQVzz/h, for the isotope's tabulated quadrupole moment Q (Stone, IAEA, INDC(NDS)-0833, 2021). A site's number counts its element's sites in the structure's order.", "Spin–orbit coupling is left out, which can move the gradients at and beside In. In our tests it moved some heavy elements' by next to nothing, and Bi's in Bi₂Se₃ by over half."], "caution": "Some of these results are doubtful; see the notes after them.", "structure": {"cell": {"a": 3.12, "c": 16.578}, "sites": [["Ti", "1a", 0, 0, 0], ["Rh", "1d", 0.5, 0.5, 0.5], ["Rh", "2h", 0.5, 0.5, 0.0873], ["Rh", "2h", 0.5, 0.5, 0.2957], ["In", "2g", 0, 0, 0.195], ["In", "2g", 0, 0, 0.3983]], "relaxed_in": "r²SCAN", "starting_structure": "a calculated one from the Alexandria database"}, "values": {"sites": {"Ti": {"Vzz_1e21_V_per_m2": 2.03, "asymmetry": 0.0, "isotope": "49Ti", "quadrupole_coupling_size_MHz": 12.1, "highest_NQR_line_MHz": 2.6}, "Rh1": {"Vzz_1e21_V_per_m2": 1.95, "asymmetry": 0.0}, "Rh2": {"Vzz_1e21_V_per_m2": -5.43, "asymmetry": 0.0}, "Rh3": {"Vzz_1e21_V_per_m2": 1.64, "asymmetry": 0.0}, "In1": {"Vzz_1e21_V_per_m2": -4.15, "asymmetry": 0.0, "Vzz_axis": "along c", "isotope": "115In", "quadrupole_coupling_size_MHz": 77.4, "highest_NQR_line_MHz": 12.9}, "In2": {"Vzz_1e21_V_per_m2": -2.42, "asymmetry": 0.0, "Vzz_axis": "along c", "isotope": "115In", "quadrupole_coupling_size_MHz": 45.3, "highest_NQR_line_MHz": 7.54}}}, "ground_state": {"method": "r²SCAN", "program": "dft", "energy_above_hull_meV_per_atom": 12, "magnetic_order": "none"}, "notes_on_the_results": {"notes": ["By Löwdin's projections, In1's p orbital along the axis of Vzz holds 0.80 electrons, and the two across it 0.70 each on average; In2's p orbital along the axis of Vzz holds 0.72 electrons, and the two across it 0.69 each on average. These counts move charge from anions to cations, so they compare only between sites with like neighbours, and to about 0.03 electron. In our tests an imbalance of under 0.2 electron followed the gradient poorly.", "At Ti, Rh1, Rh2 and Rh3, a coarser mesh of k-points may change the gradient by up to a quarter, or by 0.04 × 10²¹ V/m² where it is small."]}, "run_times": {"this_property": ["r²SCAN single point with electric field gradients (10 atoms, 2,646 k-points): 21 s on 16 vCPUs (AMD EPYC).", "r²SCAN single point with electric field gradients (10 atoms, 1,200 k-points): 34 s on 4 vCPUs (AMD EPYC).", "r²SCAN single point (10 atoms, 512 k-points): 29 s on 4 vCPUs (AMD EPYC).", "Together these used 9.8 vCPU-minutes."]}}